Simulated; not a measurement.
{"property": "hyperfine couplings of a paramagnetic defect, as ESR and ENDOR would see them", "host": "zinc-blende GaAs", "formula": "GaAs", "defect": "Cu on a site of Ga next to N on a site of As", "symbol": "Cu_Ga–N_As", "charge": 0, "spin_S": "1", "method": "HSE06 in the plane-wave PAW program VASP 6.6.1 (a patched build), in a supercell at a fixed spin. The starting structure and the spin came from an earlier search over sites, shapes and spins, in r²SCAN and HSE06 in our DFT code.", "no_result": "Its calculation didn't finish. So it has no couplings here, which says nothing of the real defect's.", "run_times": ["an HSE06 relaxation and hyperfine couplings in VASP, with no result as it passed its time limit: 60,004 s on 32 vCPUs (Intel Xeon)."]}